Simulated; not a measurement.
{"material": "amorphous Hf₂Si₂O₅N₂", "defect": "Al in place of Si", "method": "These results are calculated by density functional theory, in the hybrid HSE06 unless a key names another functional. The film is modelled by 6 periodic cells, with no surface, which were chosen from 12 for a low energy, a wide gap and few dangling bonds. First the learned potential PET-MAD-S 1.6 quenched them from the melt at about 70 K/ps, with springs to keep hot anions from pairing. r²SCAN then aged each by keeping whichever of over 100 local disturbances lowered it, and r²SCAN+rVV10 relaxed it to zero stress. Plain r²SCAN then relaxed its atoms once more. Each site is a random Si atom of a cell. The film only relaxes about the defect, and isn't melted or annealed with it, so an impurity that was there during growth may be bonded otherwise. Our plane-wave PAW DFT code relaxed each charge at fixed volume and spin, first in r²SCAN (500 eV) from distorted starts and from the neighbouring charges' structures, and then in HSE06 (450 eV) from the best of those, at Γ. Spin–orbit coupling and zero-point motion are left out. Charged cells have Kumagai and Oba's correction, and vertical levels that of Gake et al., both in our own code, with the film's dielectric constants from perturbation theory in r²SCAN, at Γ in one to three of its cells.", "known_error": "In our tests, mostly on vacancies, H and main-group guests in oxides and nitrides, a site's thermodynamic level in HSE06 moved by 0.05 eV in VASP at the same structures (root mean square), by 0.2 in a cell four times as large, and by 0.2 with 60% more starts, which moved a mean of six sites by 0.1. Most hardly moved, and a few by 1 eV or more. Those starts moved HSE06's vertical levels by 0.4 eV, and formation energies in both HSE06 and r²SCAN by 0.2, apart from two sites in Si₃N₄. Where we compared them, HSE06's gaps of such cells lay from about 1.5 eV under measured ones (SiO₂ and AlN) to about 1 over (Nb₂O₅), so whether a level near an edge is in a real film's gap isn't settled.", "check_against_measurements": "We found no measured level of an identified defect in an amorphous nitride. In HSE06, eleven vertical levels in amorphous oxides were 0.9 eV from measured absorption, photoemission and detrapping energies (root mean square), which misses our bar of 0.6, though an absorption also has the attraction that these leave out. The error in a change was 1.2 eV, against 2.1 for predicting none. HSE06's thermodynamic levels in two silicate glasses failed against redox potentials in melts: under 80% of pairs were in order, and changes were worse than predicting none. A melt compensates each charge and these cells don't, and the errors follow the defect's charge, by about 1 eV for each unit.", "definitions": "A level is the Fermi level at which two relaxed charges are equal in energy, whatever barrier lies between them. A vertical level keeps the atoms of its first charge, and has no attraction between electron and hole. Each method's edges are its own highest filled and lowest empty levels of the same cell with nothing added. They can be tail states, and they and the film's own traps can lie on the miscoordinated atoms that a fast quench leaves. U is the level at which a charge gains an electron less that at which it loses one. It is given only at sites where every carrier is on or beside the defect, and the spin on the Al changes in both steps with no bond between anions made or broken, so its mean needn't be the difference of the mean levels. A carrier counts as spread if under about half of it lies in a sphere of 15 atoms' volume. So small a cell can't hold a shallow, hydrogen-like state. A state with no unpaired electron is spin-restricted. Each method has its own state of each charge, which is the lowest that it found, except that one with a spread carrier has to be 0.7 eV lower to count, and one with a carrier trapped elsewhere 0.5 eV. Charges that weren't tried can be lower, as the film itself can trap further carriers. A bond is any contact within 0.45 Å of the covalent radii's sum that no third atom bridges at over 80°. Formation energies have the Fermi level at the method's own valence edge, and exchange atoms with fcc Al and Si. They leave out what the glass itself gained, where undoing the defect shows a gain. If the Al held all the change, its formal valence would be the charge plus 4. An atom's spin or share is that in its Voronoi cell.", "charges_tried": ["0", "−1"], "site": "3 of 6", "place_angstrom": [6.37, 1.56, 6.84], "bonds_of_the_Si_that_was_there_in_r2scan": "O at 1.62, O at 1.63, O at 1.66, N at 1.74 Å", "the_host_cells_atoms_by_number_of_bonds_in_r2scan": {"Hf": {"5": 3, "6": 10, "7": 6, "8": 1}, "N": {"3": 8, "4": 12}, "O": {"2": 19, "3": 29, "4": 2}, "Si": {"4": 20}}, "structure_before_relaxing_made_from_the_r2scan_host": {"lattice_angstrom": [[11.173, -0.176, -0.069], [-0.179, 10.905, -0.076], [-0.07, -0.076, 11.481]], "positions_angstrom": {"Hf1": [9.82, 8.28, 0.69], "Hf2": [6.39, 10.63, 3.7], "Hf3": [3.21, 0.43, 2.74], "Hf4": [1.34, 8.07, 3.59], "Hf5": [1.79, 8.19, 10.33], "Hf6": [5.56, 7.29, 6.98], "Hf7": [5.02, 3.92, 2.46], "Hf8": [0.6, 6.17, 7.95], "Hf9": [10.5, 5.46, 2.31], "Hf10": [8.42, 5.91, 7.16], "Hf11": [3.77, 10.14, 5.66], "Hf12": [1.84, 3.45, 2.27], "Hf13": [9.34, 8.34, 8.86], "Hf14": [0.58, 10.73, 4.97], "Hf15": [7.4, 6.37, 3.82], "Hf16": [4.96, 10.08, 8.61], "Hf17": [9.96, 3.58, 8.81], "Hf18": [3.8, 6.68, 1.12], "Hf19": [6.39, 7.44, 10.22], "Hf20": [0.14, 4.32, 5.33], "N21": [3.0, 10.17, 9.88], "N22": [1.26, 10.11, 2.89], "N23": [10.41, 0.23, 6.31], "N24": [4.33, 10.01, 3.67], "N25": [6.77, 5.69, 5.77], "N26": [5.77, 7.52, 0.62], "N27": [3.21, 7.57, 2.92], "N28": [-0.15, 3.75, 3.24], "N29": [8.05, 8.77, 10.76], "N30": [10.16, 4.67, 6.95], "N31": [0.41, 4.94, 9.56], "N32": [5.6, 9.84, 10.6], "N33": [5.9, 3.23, 7.0], "N34": [0.13, 6.4, 4.53], "N35": [2.65, 0.86, 4.87], "N36": [6.21, 8.26, 3.45], "N37": [6.58, 3.26, 1.05], "N38": [10.32, 7.41, 7.2], "N39": [2.17, 6.42, 11.23], "N40": [5.38, 3.5, 9.83], "O41": [4.33, 7.89, 5.35], "O42": [5.39, 3.59, 4.41], "O43": [4.85, 5.0, 0.46], "O44": [5.8, 5.7, 2.91], "O45": [6.05, 0.85, 8.27], "O46": [3.55, 0.02, 7.58], "O47": [10.53, 1.79, 8.65], "O48": [4.35, 5.33, 6.32], "O49": [3.27, 4.53, 8.61], "O50": [7.12, 5.39, 10.91], "O51": [9.33, 2.32, 4.76], "O52": [8.28, 7.71, 2.04], "O53": [7.72, 0.86, 0.13], "O54": [3.26, 2.95, 6.56], "O55": [5.73, 0.74, 5.55], "O56": [3.17, 4.92, 2.18], "O57": [9.19, 3.77, 10.67], "O58": [1.89, 7.54, 8.53], "O59": [3.61, 2.39, 2.49], "O60": [2.57, 3.73, 10.94], "O61": [8.31, -0.14, 4.65], "O62": [9.6, 10.22, 8.66], "O63": [3.36, 8.66, 0.29], "O64": [2.17, 3.65, 4.31], "O65": [8.97, 2.17, 2.0], "O66": [6.62, 1.28, 2.65], "O67": [8.96, 6.23, 9.4], "O68": [0.69, 4.64, 0.92], "O69": [8.75, 5.17, 3.04], "O70": [10.76, 0.79, 3.36], "O71": [9.62, 6.13, 0.47], "O72": [10.89, 8.16, 10.39], "O73": [1.35, 1.44, 1.63], "O74": [0.79, 2.49, 5.97], "O75": [1.96, 9.22, 5.37], "O76": [1.73, 5.15, 6.59], "O77": [4.94, 7.91, 8.85], "O78": [6.12, 5.7, 8.39], "O79": [7.99, 1.48, 6.75], "O80": [5.44, 9.36, 6.83], "O81": [8.77, 7.02, 5.28], "O82": [7.54, 7.78, 7.85], "O83": [10.33, 10.18, 1.06], "O84": [6.92, 9.84, 1.54], "O85": [10.72, 8.76, 4.64], "O86": [3.07, 1.92, 9.27], "O87": [7.95, 4.03, 8.35], "O88": [1.12, 0.15, 8.35], "O89": [0.06, 7.61, 2.02], "O90": [4.17, 0.23, 1.01], "Si91": [2.61, 0.43, 8.86], "Si92": [5.66, 4.38, 5.75], "Si93": [6.31, 4.06, 8.46], "Si94": [2.3, 2.42, 5.38], "Si95": [6.02, 4.16, 11.29], "Si96": [10.72, 0.36, 7.96], "Si97": [0.38, 0.22, 2.14], "Si98": [9.03, 0.92, 5.64], "Si99": [1.39, 4.95, 10.96], "Si100": [10.34, 7.39, 5.42], "Si101": [8.78, 5.3, 10.76], "Si102": [3.14, 4.48, 7.02], "Si103": [9.96, 2.28, 3.25], "Si104": [7.15, 10.2, -0.09], "Si105": [4.07, 10.05, -0.21], "Si106": [6.72, 8.21, 1.81], "Si107": [4.5, 8.25, 3.76], "Si108": [7.47, 1.9, 1.4], "Si109": [3.61, 3.38, 9.73], "Al110": [6.37, 1.56, 6.84]}}, "gap_in_hse06_ev": 4.3, "gap_in_r2scan_ev": 3.34, "levels": [{"charges": "0/−1", "above_valence_edge_in_hse06_ev": 1.14, "below_conduction_edge_in_hse06_ev": 3.16, "above_valence_edge_in_r2scan_ev": 0.58, "notes_on_hse06": ["Here a carrier lies mainly on the film's atoms beyond the defect's first neighbours at charge 0, in a trap that the film has anyway or that the defect made."]}], "states_in_hse06": [{"charge": "0", "unpaired_electrons": 1, "carriers": "some trapped elsewhere in the film", "lowest_of_the_charges_tried_at_fermi_levels": "below 1.14 eV", "formation_energy_in_r2scan_ev": 1.14, "bonds_of_the_added_Al": "O at 1.74, O at 1.74, O at 1.81, N at 1.86 Å", "atoms_with_most_spin": [{"atom": "N26", "spin": 0.81, "from_the_added_atom_angstrom": 7.3, "bonds": "Si at 1.74, Hf at 2.22, Hf at 2.30 Å"}], "other_minima": [{"uncorrected_energy_over_this_in_hse06_ev": 0.6, "unpaired_electrons": 1, "carriers": "on or beside the defect"}], "unpaired_electrons_tried_in_either_method": [1], "starts": {"HSE06": 4, "r²SCAN": 9}, "largest_force_ev_per_angstrom": 0.018, "relaxed_positions_of_atoms_that_moved_over_0.15_angstrom": {"Hf19": [6.53, 7.39, 10.0], "N32": [5.63, 9.66, 10.64], "O45": [6.14, 0.77, 8.45], "O67": [8.85, 6.31, 9.48], "O79": [8.14, 1.54, 6.82]}}, {"charge": "−1", "unpaired_electrons": 0, "lowest_of_the_charges_tried_at_fermi_levels": "above 1.14 eV", "formation_energy_in_r2scan_ev": 1.72, "correction_included_in_hse06_ev": 0.15, "bonds_of_the_added_Al": "O at 1.74, O at 1.74, O at 1.81, N at 1.86 Å", "unpaired_electrons_tried_in_either_method": [0], "starts": {"HSE06": 1, "r²SCAN": 7}, "largest_force_ev_per_angstrom": 0.03, "relaxed_positions_of_atoms_that_moved_over_0.15_angstrom": {"O45": [6.1, 0.81, 8.42]}}]}